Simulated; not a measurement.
{"formula": "YMnFeO5", "space_group": "Pbam", "property": "magnetic ground state among collinear orders", "method": {"name": "r²SCAN+U (U = 1.7 eV on Mn and 2.5 eV on Fe)", "program": "dft", "known_error": "On oxides and halides with a U in our tests, it told rightly whether a magnet has a net moment or is an antiferromagnet in 158 of 184, missed measured ordered moments by 0.3 μB on average, and gave an order to 10 of 11 that really have none. Its competing phases and elements may have used one too. Put on one zero, their energies agreed within 0.13 meV per atom in nine of ten, but about one magnetic run in fifty ended in another state."}, "notes": ["The moments are spins alone, and a site's is that within a sphere whose radius is about 0.4 of its atom's shortest bond.", "A label such as O1 counts that element's sites, in the structure's order.", "In our tests on oxides, the gap in r²SCAN with a U missed measured ones by 0.5 eV on average, and was about as often too wide as too narrow."], "caution": "Some of these results are doubtful; see the notes after them.", "values": {"magnetic_order": "ferrimagnetic", "kind_of_order_is_decided_in_this_method": true, "net_moment_μB_per_formula_unit": 2.0, "magnetisation_T": 0.26, "site_moments_μB": {"Mn": -2.53, "Fe": 3.83, "O1": 0.22, "O2": 0.04, "O3": 0.12, "O4": 0.1}, "list_of_orders": [{"order": "the ground state's order (spins opposed in none of the Mn–Mn pairs at 2.85 Å, none of the Fe–Fe pairs at 2.95 Å, all of the Fe–Mn pairs at 3.43 Å and all at 3.44 Å)", "energy_meV_per_magnetic_atom": -40}, {"order": "spins opposed in all of the Mn–Mn pairs at 2.85 Å, none of the Fe–Fe pairs at 2.95 Å, all of the Fe–Mn pairs at 3.43 Å and all at 3.44 Å", "energy_meV_per_magnetic_atom": -38}, {"order": "spins opposed in none of the Mn–Mn pairs at 2.85 Å, half of the Fe–Fe pairs at 2.95 Å, 3/4 of the Fe–Mn pairs at 3.43 Å and 3/4 at 3.44 Å", "energy_meV_per_magnetic_atom": -29}, {"order": "parallel spins", "energy_meV_per_magnetic_atom": 0}]}, "structure": {"cell": {"a": 7.28, "b": 8.53, "c": 5.704}, "sites": [["Y", "4g", 0.1333, 0.3312, 0], ["Mn", "4e", 0, 0, 0.2502], ["Fe", "4h", 0.1092, 0.6465, 0.5], ["O", "4f", 0, 0.5, 0.2656], ["O", "4g", 0.1602, 0.0575, 0], ["O", "4h", 0.1495, 0.0686, 0.5], ["O", "8i", 0.1049, 0.7977, 0.2409]], "relaxed_in": "r²SCAN+U (U = 1.7 eV on Mn and 2.5 eV on Fe)", "starting_structure": "a calculated one from the Materials Project"}, "ground_state": {"method": "r²SCAN+U", "program": "dft", "energy_above_hull_meV_per_atom": 0}, "notes_on_the_results": {"notes": ["By their coarse meshes of k-points, the list's energies can be several meV off.", "Spins are parallel out to 2.96 Å, and opposed in all of the Fe–Mn pairs at 3.42 Å and in none of the Fe–Fe pairs at 4.05 Å.", "This is the lowest state found from 45 collinear starts. The list's distances and energies, per Mn or Fe atom, are from rougher runs with fewer k-points, on the structure relaxed from parallel spins. With the two compared states relaxed and with the full k-points, this state lies 44 meV per Mn or Fe atom below parallel spins. The list leaves out further states, from −26 up."]}}